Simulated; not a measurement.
{"formula": "Sr3Ru4Ge4", "space_group": "I-43m", "property": "optical response and colour of a metal", "method": {"name": "r²SCAN", "program": "dft", "known_error": "In our tests on 21 metals, its reflectance near 633 nm missed the measured one by 4 percentage points in the median, but by 19 to 28 in copper, TiN and AuAl₂, and in an earlier test by 38 in VN."}, "notes": ["The spectrum is that of independent particles, without local fields or spin–orbit coupling. The free electrons' damping isn't calculated, but taken as 0.1 eV. The transitions between bands are smeared by 0.1 eV, and their lifetimes, which would smooth peaks and dips, are left out.", "A reflectance is a flat surface's at normal incidence, and the colour is that of its mirror reflection in daylight. They and ε are means over polarisations. The film is free-standing and has that mean ε, and the sunlight is AM1.5G. The sphere is far smaller than the wavelength, and a value for a range is a mean over photon energy. The dip is the lowest clear local minimum from 390 to 750 nm, and its place is only rough.", "The lowest plasmon is taken as the first energy at which ε₁ rises through zero with an ε₂ under 2, or under 5 if that zero is sharp. The strongest peak of energy loss can lie far higher. Over 8 eV ε₁ often grazes zero, so the plasmon can be many eV wide, and another zero could have counted. Its energy hasn't been tested against measurement."], "structure": {"cell": {"a": 7.705}, "sites": [["Sr", "6b", 0, 0.5, 0.5], ["Ru", "8c", 0.1294, 0.1294, 0.1294], ["Ge", "8c", 0.3142, 0.3142, 0.3142]], "relaxed_in": "r²SCAN", "starting_structure": "a calculated one, made by putting other elements into a structure from the Materials Project or the Crystallography Open Database and relaxing it with the learned potential PET-OMat"}, "values": {"unscreened_plasma_energy_of_free_electrons_eV": 1.95, "lowest_plasmon_eV": 13.61, "interband_onset_eV": null, "reflectance_percent": {"450 nm": 38, "550 nm": 42, "633 nm": 42, "650 nm": 40}, "permittivity_at_633_nm": {"ε1": 3.0, "ε2": 12}, "dip_in_reflectance": {"wavelength_nm": 510, "reflectance_percent": 33}, "interband_ε2": {"0.5 eV": 54, "0.75 eV": 54, "1 eV": 29, "1.25 eV": 26, "1.5 eV": 18, "2 eV": 13, "3 eV": 12, "5 eV": 9.0}, "colour_CIELAB": {"L*": 70, "a*": 6, "b*": 3, "C*": 7}, "sunlight_absorbed_by_an_opaque_piece_percent": 49, "daylight_through_a_10_nm_film_percent": 40, "absorption_of_a_small_sphere_in_water_um2_per_um3": {"400 to 700 nm": 18, "700 to 1350 nm": 7.9}, "mean_interband_ε2_from_800_to_2500_nm": 35}, "ground_state": {"method": "r²SCAN", "program": "dft", "energy_above_hull_meV_per_atom": 29, "magnetic_order": "none"}, "notes_on_the_results": {"notes": ["The mean ε₁ first rises through zero at 0.14 eV, but with an ε₂ of 180 that is too damped to count as a plasmon. The lowest zero that is sharp, or has little loss, is the plasmon at 13.61 eV.", "Up to 8 eV, the mean ε₂ of the transitions between bands has a local peak of 12 at 2.9 eV. It is already over 1 at 0.3 eV, the lowest energy that is looked at, so no onset is given. A clear window, in which it stays under 1 just above the plasmon, is looked for only where the plasmon lies under 5 eV.", "Between 0.5 and 5 eV, a small sphere of it in water absorbs with its most prominent peak at 2.30 eV, where its cross-section for each volume is 23 μm² per μm³ and ε is 0.73 + 8.8i. By 5 eV that cross-section has risen further, to 51. The sphere's plasmon needs ε₁ near −3.5 and a small ε₂."]}, "run_times": {"this_property": ["r²SCAN single point with independent-particle optics (11 atoms, 7×7×7 k-mesh, 177 bands, k·p interpolation between the k-points): 87 s on 4 vCPUs (AMD EPYC)."]}}